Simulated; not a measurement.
{"property": "hyperfine couplings of a paramagnetic defect, as ESR and ENDOR would see them", "host": "crystalline InGaZnO₄, with Ga and Zn ordered in rows", "formula": "InGaZnO4", "defect": "Sn on a site of In next to Zn on a site of Ga", "symbol": "Sn_In–Zn_Ga", "charge": 1, "spin_S": "1/2", "lies_on": "site 1 of In's 2 kinds (6 O at a mean 2.19 Å in the crystal)", "method": "Every coupling is calculated by DFT, and not measured, in the plane-wave PAW program VASP 6.6.1 (a patched build), with the tensors as in Szász, Hornos, Marsman and Gali (Phys. Rev. B 88, 075202). Each is under its method's name: the screened hybrid HSE06; DD-PBE0, an unscreened hybrid with a share of 1/ε∞ = 0.247 of exact exchange (with ε∞ from r²SCAN in our DFT code); the meta-GGA r²SCAN; or the GGA PBEsol. With less exact exchange a trapped carrier tends to spread further. The cell has 168 sites, on r²SCAN's lattice from our DFT code, with the Γ point alone, a cutoff of 405 eV and the PAW files Ga_d_GW, In_d, O, Sn_d_GW and Zn_GW. The starting structure and the spin came from an earlier search over sites, shapes and spins, in r²SCAN and HSE06 in our DFT code. HSE06 relaxed it at that spin, aiming at forces under 0.05 eV/Å. Each method was then made self-consistent at that one structure and spin, from HSE06's orbitals. The contact term includes VASP's perturbative term for the core's polarisation at O, which VASP finds with a GGA's potential in every method. It leaves out the frozen core's polarisation at Ga, In, Sn and Zn. The calculation is scalar-relativistic, with no spin–orbit coupling, and so has no g shift and no orbital term. It has no vibrations either. Nuclear spins, moments and abundances are from EasySpin's table, after Stone (IAEA INDC(NDS)-0658 and 0650). For Zn the quadrupole moment is from Stone's later table (INDC(NDS)-0833).", "lab_check": "For nuclei other than transition-metal guests' own, the method passed its check against 73 measured couplings of 45 centres: HSE06's median error in a coupling's size was 7%, with 65 within 30%. DD-PBE0's was 7%, r²SCAN's 10% and PBEsol's 19%. HSE06's median error in 16 measured quadrupole couplings' sizes was 8%, and 58 of 71 centres had the point group of their source's model. Signs weren't checked, and many of the measured values were read from abstracts or from others' tables. Another 8 measured centres have no finished calculation.", "known_error": "In tests in HSE06 on a few centres, the largest coupling of the atom with the most spin changed by up to 7% in a cell twice as large (5 centres, in SiC, AlN, Si₃N₄ and HfO₂), by up to 3% with a higher cutoff and finer grids (9 centres), and by under 1% when relaxed further (10). In the first two of those tests, weaker couplings changed by up to 11% and 6%. All of those were at the Γ point. For five more centres in smaller cells of InGaZnO₄, In₂O₃ and ZnO, three of them at a mean-value point, the higher cutoff and finer grids changed none by over 4%. In narrower gaps the spin reaches further, and the errors are larger: for Se⁺ in Si, in PBEsol, 512 sites on a mesh changed the nearest Si's coupling by about 20%, and a weaker one by over a factor of two. Each PAW file was tested on a few small radicals or free ions, against all-electron X2C in PySCF in the same functional, with the coupling's operator by our own code. Each isotope below has VASP's error in a for the worst test with s-like spin, and for the worst with pure p or d spin, whose a comes from polarisation alone, where there was such a test. Those errors are percentages of the all-electron HSE06 value, and a positive one lies on the side away from zero. With p or d spin, much of r²SCAN's and PBEsol's difference from HSE06 in a is this error in the core's treatment, so b and the atoms' spins compare the functionals more fairly. The field gradients weren't tested in that way. Quadrupole couplings of B, Zn, Ga, Ge and In may be somewhat off. Searching 61 defects again, with three times the random moves, found a lower state at 7 of their 183 stable charges (4%).", "definitions": "Couplings are for H = S·A·I, with the state's whole spin S, and include the sign of the isotope's magnetic moment. The isotropic part a is the contact term. The axial part b is half of the dipolar principal value of largest size, so an axial tensor has a + 2b along its axis and a − b across it. At g = 2, 28.0 MHz splits a line by 1 mT. Vzz is the electric field gradient's principal value of largest size, and η is |Vxx − Vyy|/|Vzz|. In the methods other than HSE06, b and Vzz are from the principal values whose axes lie nearest to HSE06's. An atom's spin is the net spin, in electrons, of all the space that is nearer to it than to any other atom, so a vacancy's is shared among its neighbours. The parts by angular momentum are those within its PAW sphere, which misses much of a diffuse orbital and can take in some of a neighbour's. Places are in Å from the defect's middle. They and the axes are in the Cartesian frame of the primitive cell below. A small v is a vacancy.", "notes": ["In PBEsol a level is partly filled, or a filled one lies above an empty one, so there the state isn't a gapped ground state at this spin."], "structure_in_HSE06": {"in_words": "One Zn lies on a 5-fold site of Ga, with 5 O at 1.97 to 2.52 Å. One Sn lies on a 6-fold site of In, with 6 O at 2.07 to 2.11 Å. Those two atoms are 3.56 Å apart.", "atoms_as_element_x_y_z_spin": ["Zn -0.84 -0.49 -1.49 0.01", "Sn 0.84 0.49 1.49 0.00", "O 0.78 0.46 -2.10 0.08", "O -0.74 -0.43 0.47 0.00", "O -2.47 0.53 -1.94 0.01", "O -0.78 -2.41 -1.94 0.01", "O -0.74 1.40 2.47 0.00", "O 0.85 -1.34 2.47 0.00", "O 2.41 -0.39 0.45 0.00", "O 0.87 2.28 0.45 0.00", "O 2.42 1.40 2.56 0.00", "O -0.76 -0.44 -4.01 0.79"]}, "spin_on_all_atoms_by_element": {"HSE06": {"Ga": -0.01, "In": 0.0, "O": 1.0, "Sn": 0.0, "Zn": 0.01}, "DD-PBE0": {"Ga": -0.01, "In": 0.0, "O": 1.0, "Sn": 0.0, "Zn": 0.01}, "r²SCAN": {"Ga": -0.01, "In": 0.0, "O": 0.95, "Sn": 0.0, "Zn": 0.06}, "PBEsol": {"Ga": -0.01, "In": 0.0, "O": 0.9, "Sn": 0.0, "Zn": 0.11}}, "isotopes": {"⁶⁷Zn": {"I": "5/2", "γ/2π_MHz/T": 2.669, "Q_barn": 0.122, "natural_abundance_percent": 4.1, "tests_on_radicals": {"with s-like spin": {"all_electron_a_in_HSE06_MHz": 577, "VASP's_error_percent": {"HSE06": -2, "r²SCAN": -1, "PBEsol": 0}}, "VASP's_error_in_b_in_HSE06_percent": 3}}, "¹¹⁹Sn": {"I": "1/2", "γ/2π_MHz/T": -15.966, "natural_abundance_percent": 8.59, "tests_on_radicals": {"with s-like spin": {"all_electron_a_in_HSE06_MHz": -4108, "VASP's_error_percent": {"HSE06": -2, "r²SCAN": -3, "PBEsol": 4}}, "with pure p spin": {"all_electron_a_in_HSE06_MHz": -1134, "VASP's_error_percent": {"HSE06": -9, "r²SCAN": -22, "PBEsol": 8}}, "VASP's_error_in_b_in_HSE06_percent": 0}}, "¹⁷O": {"I": "5/2", "γ/2π_MHz/T": -5.774, "Q_barn": -0.0256, "natural_abundance_percent": 0.038, "tests_on_radicals": {"with s-like spin": {"all_electron_a_in_HSE06_MHz": -275, "VASP's_error_percent": {"HSE06": 3, "r²SCAN": 15, "PBEsol": 6}}, "with pure p spin": {"all_electron_a_in_HSE06_MHz": -58.8, "VASP's_error_percent": {"HSE06": 5, "r²SCAN": 69, "PBEsol": 19}}, "VASP's_error_in_b_in_HSE06_percent": 2}}, "⁶⁹Ga": {"I": "3/2", "γ/2π_MHz/T": 10.248, "Q_barn": 0.171, "natural_abundance_percent": 60.108, "tests_on_radicals": {"with s-like spin": {"all_electron_a_in_HSE06_MHz": 1783, "VASP's_error_percent": {"HSE06": -1, "r²SCAN": -3, "PBEsol": 0}}, "with pure p spin": {"all_electron_a_in_HSE06_MHz": -310, "VASP's_error_percent": {"HSE06": 22, "r²SCAN": 31, "PBEsol": 5}}, "VASP's_error_in_b_in_HSE06_percent": -2}}, "¹¹⁵In": {"I": "9/2", "γ/2π_MHz/T": 9.386, "Q_barn": 0.77, "natural_abundance_percent": 95.71, "tests_on_radicals": {"with s-like spin": {"all_electron_a_in_HSE06_MHz": 3007, "VASP's_error_percent": {"HSE06": -3, "r²SCAN": 0, "PBEsol": 1}}, "with pure p spin": {"all_electron_a_in_HSE06_MHz": -489, "VASP's_error_percent": {"HSE06": -3, "r²SCAN": 2, "PBEsol": -2}}, "VASP's_error_in_b_in_HSE06_percent": 0}}}, "about_the_shells": "No symmetry was imposed on the runs. The approximate point group has those of the crystal's operations that keep the nearby atoms within 0.07 Å (0.2 Å in a flexible network, if its bonds match), and the main spins and their couplings within 15%, in HSE06 or on a mesh if one was run. Spins and tensors are averaged over it, since the supercell and its k-point often have less symmetry than the defect. Where they split like nuclei by more than that, the group found is too low. A shell is the nuclei of one element that lie about as far from the defect's middle and whose principal values match within about 5% of the largest, by symmetry or by chance. Its values are their mean, and its place, neighbours and axis are those of one of them. Only the defect's own atoms, those with the most spin and the most strongly coupled are given, and none that lies nearly as close to the defect's image in the next cell. The values are for one frozen structure, whose spin can be gathered on fewer atoms than ESR finds. A real centre that hops or tunnels between like distortions shows their average, and one on another of the host's sites may differ.", "approximate_point_group": "Cs", "shells": [{"nucleus": "⁶⁷Zn", "count": 1, "role": "the defect's own", "place_Å": "-0.84 -0.49 -1.49", "from_the_nearest_atom_with_the_most_spin_Å": 2.52, "neighbours": "4 O at 1.97 Å", "spin_on_each_atom": {"HSE06": 0.007, "DD-PBE0": 0.008, "r²SCAN": 0.024, "PBEsol": 0.027}, "spin_in_its_sphere_in_HSE06": {"s": -0.005, "p": -0.006, "d": 0.018}, "isotropic_a_MHz": {"HSE06": -19.1, "DD-PBE0": -19.0, "r²SCAN": -18.0, "PBEsol": -9.52}, "axial_b_MHz": {"HSE06": 2.04, "DD-PBE0": 2.04, "r²SCAN": 3.76, "PBEsol": 3.51}, "principal_values_in_HSE06_MHz": [-21.4, -20.8, -15.0], "axis_of_b_in_HSE06": "0.13 0.08 0.99", "quadrupole_coupling_eQVzz/h_MHz": {"HSE06": 6.42, "DD-PBE0": 6.42, "r²SCAN": 8.44, "PBEsol": 7.47}, "η_in_HSE06": 0.83}, {"nucleus": "¹¹⁹Sn", "count": 1, "role": "the defect's own", "place_Å": "0.84 0.49 1.49", "from_the_nearest_atom_with_the_most_spin_Å": 5.81, "neighbours": "6 O at 2.07 to 2.11 Å", "spin_on_each_atom": {"HSE06": 0.0, "DD-PBE0": 0.0, "r²SCAN": 0.0, "PBEsol": 0.0}, "isotropic_a_MHz": {"HSE06": 3.74, "DD-PBE0": 3.56, "r²SCAN": 17.2, "PBEsol": 16.1}, "axial_b_MHz": {"HSE06": -0.18, "DD-PBE0": -0.18, "r²SCAN": -0.2, "PBEsol": -0.32}, "principal_values_in_HSE06_MHz": [3.92, 3.92, 3.38], "axis_of_b_in_HSE06": "0.45 0.26 0.86"}, {"nucleus": "¹⁷O", "count": 1, "role": "the one with the most spin in HSE06", "place_Å": "-0.76 -0.44 -4.01", "neighbours": "1 Ga at 1.94 Å and 2 Zn at 2.06 to 2.07 Å", "spin_on_each_atom": {"HSE06": 0.791, "DD-PBE0": 0.793, "r²SCAN": 0.588, "PBEsol": 0.393}, "spin_in_its_sphere_in_HSE06": {"s": 0.012, "p": 0.649}, "isotropic_a_MHz": {"HSE06": -53.4, "DD-PBE0": -52.5, "r²SCAN": -77.2, "PBEsol": -18.1}, "core's_part_of_a_in_HSE06_MHz": 104, "axial_b_MHz": {"HSE06": -121, "DD-PBE0": -121, "r²SCAN": -90.9}, "principal_values_in_HSE06_MHz": [-295, 67.5, 67.2], "axis_of_b_in_HSE06": "0.09 0.05 0.99", "quadrupole_coupling_eQVzz/h_MHz": {"HSE06": -12.4, "DD-PBE0": -12.5, "r²SCAN": -8.02, "PBEsol": -3.58}, "η_in_HSE06": 0.2}, {"nucleus": "⁶⁹Ga", "count": 1, "place_Å": "0.92 0.54 -4.09", "from_the_nearest_atom_with_the_most_spin_Å": 1.94, "neighbours": "5 O at 1.89 to 2.00 Å", "spin_on_each_atom": {"HSE06": -0.011, "DD-PBE0": -0.011, "r²SCAN": -0.009, "PBEsol": -0.005}, "spin_in_its_sphere_in_HSE06": {"s": -0.004, "p": -0.009, "d": -0.001}, "isotropic_a_MHz": {"HSE06": -68.7, "DD-PBE0": -68.1, "r²SCAN": -62.0, "PBEsol": -45.3}, "axial_b_MHz": {"HSE06": 1.11, "DD-PBE0": 1.1, "r²SCAN": 0.77, "PBEsol": 0.11}, "principal_values_in_HSE06_MHz": [-70.8, -68.8, -66.5], "quadrupole_coupling_eQVzz/h_MHz": {"HSE06": 23.6, "DD-PBE0": 23.7, "r²SCAN": 19.1, "PBEsol": 16.3}, "η_in_HSE06": 0.07}, {"nucleus": "¹⁷O", "count": 1, "place_Å": "0.78 0.46 -2.10", "from_the_nearest_atom_with_the_most_spin_Å": 2.61, "neighbours": "3 Zn at 1.97 to 1.98 Å and 1 Ga at 2.00 Å", "spin_on_each_atom": {"HSE06": 0.081, "DD-PBE0": 0.08, "r²SCAN": 0.099, "PBEsol": 0.081}, "spin_in_its_sphere_in_HSE06": {"s": 0.002, "p": 0.074}, "isotropic_a_MHz": {"HSE06": -11.3, "DD-PBE0": -11.2, "r²SCAN": -13.4, "PBEsol": -4.37}, "core's_part_of_a_in_HSE06_MHz": 12.1, "axial_b_MHz": {"HSE06": -14.3, "DD-PBE0": -14.3, "r²SCAN": -17.0, "PBEsol": -13.3}, "principal_values_in_HSE06_MHz": [-40.0, 3.05, 3.01], "axis_of_b_in_HSE06": "0.74 0.42 0.53", "quadrupole_coupling_eQVzz/h_MHz": {"HSE06": -1.99, "DD-PBE0": -1.98, "r²SCAN": -2.27, "PBEsol": -1.83}, "η_in_HSE06": 0.46}, {"nucleus": "¹¹⁵In", "count": 1, "place_Å": "-0.85 -0.49 -7.15", "from_the_nearest_atom_with_the_most_spin_Å": 3.14, "neighbours": "6 O at 2.15 to 2.25 Å", "spin_on_each_atom": {"HSE06": -0.002, "DD-PBE0": -0.002, "r²SCAN": -0.002, "PBEsol": -0.001}, "spin_in_its_sphere_in_HSE06": {"s": -0.001, "p": -0.001}, "isotropic_a_MHz": {"HSE06": -13.4, "DD-PBE0": -13.0, "r²SCAN": -19.0, "PBEsol": -25.1}, "axial_b_MHz": {"HSE06": -0.42, "DD-PBE0": -0.42, "r²SCAN": -0.36, "PBEsol": -0.35}, "principal_values_in_HSE06_MHz": [-14.2, -13.0, -12.9], "axis_of_b_in_HSE06": "0.21 0.12 0.97", "quadrupole_coupling_eQVzz/h_MHz": {"HSE06": 193, "DD-PBE0": 193, "r²SCAN": 184, "PBEsol": 186}, "η_in_HSE06": 0.51}, {"nucleus": "¹⁷O", "count": 2, "place_Å": "-0.88 -2.40 -6.12", "from_the_nearest_atom_with_the_most_spin_Å": 2.89, "neighbours": "1 Zn at 2.00 Å and 3 In at 2.16 to 2.17 Å", "spin_on_each_atom": {"HSE06": 0.026, "DD-PBE0": 0.025, "r²SCAN": 0.047, "PBEsol": 0.055}, "spin_in_its_sphere_in_HSE06": {"s": 0.001, "p": 0.025}, "isotropic_a_MHz": {"HSE06": -2.99, "DD-PBE0": -3.01, "r²SCAN": -7.84, "PBEsol": -5.52}, "core's_part_of_a_in_HSE06_MHz": 4.01, "axial_b_MHz": {"HSE06": -4.97, "DD-PBE0": -4.92, "r²SCAN": -8.17, "PBEsol": -8.56}, "principal_values_in_HSE06_MHz": [-12.9, 2.07, 1.89], "axis_of_b_in_HSE06": "0.01 0.61 0.79", "quadrupole_coupling_eQVzz/h_MHz": {"HSE06": 0.56, "DD-PBE0": 0.56, "r²SCAN": 0.6, "PBEsol": 0.56}, "η_in_HSE06": 0.99}, {"nucleus": "⁶⁷Zn", "count": 2, "place_Å": "-0.84 -2.50 -4.13", "from_the_nearest_atom_with_the_most_spin_Å": 2.07, "neighbours": "5 O at 1.96 to 2.19 Å", "spin_on_each_atom": {"HSE06": -0.002, "DD-PBE0": -0.002, "r²SCAN": 0.009, "PBEsol": 0.021}, "spin_in_its_sphere_in_HSE06": {"s": -0.003, "p": -0.005, "d": 0.005}, "isotropic_a_MHz": {"HSE06": -11.5, "DD-PBE0": -11.3, "r²SCAN": -14.0, "PBEsol": -12.5}, "axial_b_MHz": {"HSE06": -0.58, "DD-PBE0": -0.58, "r²SCAN": -1.37, "PBEsol": -1.72}, "principal_values_in_HSE06_MHz": [-12.6, -11.2, -10.6], "axis_of_b_in_HSE06": "0.99 0.03 -0.10", "quadrupole_coupling_eQVzz/h_MHz": {"HSE06": 15.4, "DD-PBE0": 15.5, "r²SCAN": 12.6, "PBEsol": 9.56}, "η_in_HSE06": 0.31}], "agreement_between_methods": {"about": "Each is against HSE06. The overlap is 1 − Σ|s − s′|/Σ(|s| + |s′|) over all atoms, and is 1 where their spins are the same. The counts and the mean are over the shells above that have a principal value of 5 MHz or more in HSE06, and the mean is of the changes' sizes, in the principal value whose axis lies nearest to that of HSE06's largest. DD-PBE0 has nearly HSE06's share of exact exchange in this host, so their agreement is little test.", "DD-PBE0": {"overlap_of_the_atoms'_spins": 1.0, "shells_with_the_same_sign_of_a": "7 of 7", "same_strongest_shell": true, "mean_change_in_the_largest_principal_value_percent": 1}, "r²SCAN": {"overlap_of_the_atoms'_spins": 0.79, "shells_with_the_same_sign_of_a": "7 of 7", "same_strongest_shell": true, "mean_change_in_the_largest_principal_value_percent": 29}, "PBEsol": {"overlap_of_the_atoms'_spins": 0.6, "shells_with_the_same_sign_of_a": "7 of 7", "same_strongest_shell": true, "mean_change_in_the_largest_principal_value_percent": 47}}, "host_crystal": {"space_group": "P2/m", "primitive_cell_Å": ["6.6346 0.0248 0.0275", "-1.6479 2.8543 0.0000", "1.6985 0.9806 8.6074"], "supercell_matrix": [[-2, -3, 1], [0, 3, -1], [-1, -3, -1]], "nearest_image_Å": 13.2}, "run_times": ["a rough start in PBEsol or PBEsol+U, an HSE06 relaxation, and the couplings in HSE06 and then in the three other methods, in VASP (168 atoms): 12,397 s on 32 vCPUs (AMD EPYC)."]}